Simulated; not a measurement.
{"formula": "Ca2CoGe2", "space_group": "C2/m", "property": "electric field gradients and quadrupole couplings", "method": {"name": "r²SCAN", "program": "dft", "known_error": "In our tests on 74 crystals, none a known magnet or with a U, 83 quadrupole couplings lay typically 10% from the measured ones, but small ones can be far off, and in four salts with nearly degenerate d orbitals Fe's Mössbauer splittings were mostly 1.6 to 3 times too large."}, "notes": ["The gradients are for atoms at rest. Vzz is the tensor's principal value of largest size. A coupling is the size of eQVzz/h, for the isotope's tabulated quadrupole moment Q (Stone, IAEA, INDC(NDS)-0833, 2021). A site's number counts its element's sites in the structure's order.", "The gradients are those of the magnetic state, whose order, uneven filling of the orbitals or slight distortion can give a site a gradient or an asymmetry that the structure's symmetry forbids. Where it makes a site's atoms differ, the largest is given. An NQR line leaves out the hyperfine field of that order, which would split it.", "The remaining notes are on the crystal's structure and ground state.", "r²SCAN puts the magnetic metals Cr, Fe and Co too low in energy beside many of their compounds, so one that has been made can seem unstable, most of all where that element is among its competing phases.", "r²SCAN can give a metal moments that are too large, or that the real one lacks, and can choose the wrong order."], "caution": "Some of these results are doubtful; see the notes after them.", "structure": {"cell": {"a": 10.848, "b": 4.296, "c": 10.367, "beta": 119.99}, "sites": [["Ca", "4i", 0.002, 0, 0.1713], ["Ca", "4i", 0.1844, 0, 0.6046], ["Co", "4i", 0.2779, 0, 0.1265], ["Ge", "4i", 0.3443, 0, 0.9364], ["Ge", "4i", 0.4966, 0, 0.6268]], "relaxed_in": "r²SCAN", "starting_structure": "a calculated one from the Open Quantum Materials Database"}, "values": {"sites": {"Ca1": {"Vzz_1e21_V_per_m2": 0.89, "asymmetry": 0.45, "isotope": "43Ca", "quadrupole_coupling_size_MHz": 0.883, "highest_NQR_line_MHz": 0.185}, "Ca2": {"Vzz_1e21_V_per_m2": -1.17, "asymmetry": 0.55, "isotope": "43Ca", "quadrupole_coupling_size_MHz": 1.16, "highest_NQR_line_MHz": 0.24}, "Co": {"Vzz_1e21_V_per_m2": -5.21, "asymmetry": 0.49, "Vzz_axis": "at 65° to its shortest bond (to Ge)", "isotope": "59Co", "quadrupole_coupling_size_MHz": 52.9, "highest_NQR_line_MHz": 11.1}, "Ge1": {"Vzz_1e21_V_per_m2": 11.5, "asymmetry": 0.38, "isotope": "73Ge", "quadrupole_coupling_size_MHz": 54.6, "highest_NQR_line_MHz": 8.99}, "Ge2": {"Vzz_1e21_V_per_m2": 9.85, "asymmetry": 0.41, "isotope": "73Ge", "quadrupole_coupling_size_MHz": 46.7, "highest_NQR_line_MHz": 7.67}}}, "ground_state": {"method": "r²SCAN", "program": "dft", "energy_above_hull_meV_per_atom": 77, "magnetic_order": "antiferromagnetic"}, "notes_on_the_results": {"notes": ["By Löwdin's projections, Co's d orbitals hold 7.80 electrons, and dxy + dx²−y² − (dxz + dyz)/2 − dz² is −0.19, with z along the axis of Vzz. These counts move charge from anions to cations, so they compare only between sites with like neighbours, and to about 0.03 electron. A positive imbalance makes Vzz more positive, but uneven p orbitals, which aren't counted, often outweigh it.", "At Ca1, Ca2, Ge1 and Ge2, a coarser mesh of k-points may change the gradient by up to a quarter, or by 0.04 × 10²¹ V/m² where it is small.", "The remaining notes are on the crystal's structure and ground state.", "In its magnetic order, a distortion shifts atoms by up to 0.04 Å, which is averaged out in the structure that is given."]}, "run_times": {"this_property": ["r²SCAN single point with electric field gradients, 2 runs (20 atoms, spin-polarised): 3.9 min (240 k-points) and 11 min (462 k-points) on 16 vCPUs (AMD EPYC).", "r²SCAN single point (20 atoms, 240 k-points, spin-polarised): 4.7 min on 16 vCPUs (AMD EPYC).", "Together these used 5.3 vCPU-hours."]}}